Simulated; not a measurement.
{"formula": "Fe3Cr2P6TeO24", "space_group": "R3", "property": "relaxed structure and formation energy", "method": {"name": "r²SCAN+U (U = 2.5 eV on Fe and 1 eV on Cr)", "program": "dft", "known_error": "On oxides and halides with a U in our tests, it missed measured formation enthalpies by 0.03 eV per atom and volumes by 1% on average. Its competing phases and elements may have used any of our builds. Put on one zero, their energies agreed within 0.13 meV per atom in nine of ten, but about one magnetic run in fifty ended in another state."}, "notes": ["DFT took every step of the relaxation. No distortion of lower symmetry was looked for, except any that an order of spins or orbitals brings, so the crystal may be unstable against one.", "The values with spin–orbit coupling rest on a further run, with no atom moved and the spins started along c. All the others leave it out.", "The hull is built from a list of measured and predicted phases of these elements, in the same method. Most of those were relaxed by a learned potential and then loosely by DFT, which in a few left the potential's cell as it was.", "The energies of the metals with a U, and of O₂, F₂ and Cl₂, each have a shift that is fitted to measured formation enthalpies.", "A label such as Fe1 counts that element's sites, in the structure's order.", "In our tests on oxides, the gap in r²SCAN with a U missed measured ones by 0.5 eV on average, and was about as often too wide as too narrow.", "r²SCAN+U can choose the wrong magnetic order, or give one to a crystal that really has none."], "caution": "Some of these results are doubtful; see the notes after them.", "values": {"formation_energy_eV_per_atom": -2.147, "energy_above_hull_meV_per_atom": 87, "band_gap_eV": 0.77, "gap_is_direct": false, "least_direct_gap_eV": 1.93, "density_g_per_cm3": 3.78, "volume_Å3_per_atom": 11.82, "magnetic_order": "ferrimagnetic", "kind_of_order_is_decided_in_this_method": false, "net_moment_μB_per_formula_unit": 0.0, "formation_energy_with_spin_orbit_eV_per_atom": -2.145, "band_gap_with_spin_orbit_eV": 0.77, "dimensions_of_bonding": 3, "is_polar": true, "nearest_neighbours_Å": {"P–O": 1.49, "Fe–O": 1.91, "Cr–O": 1.97, "Te–O": 2.12}, "neighbours": {"Fe1": "6 O (3 at 2.03 and 3 at 2.21 Å) [FeO₆ octahedron, angles 75 to 111°]", "Fe2 and Fe3": "6 O at 1.91 to 2.09 Å [FeO₆ octahedron, angles 72 to 104°]", "Cr1 and Cr2": "6 O at 1.97 to 2.09 Å", "P1 and P2": "4 O at 1.49 to 1.63 Å", "Te": "6 O (3 at 2.12 and 3 at 2.18 Å)", "O1, O7 and O8": "1 P at 1.54 to 1.56 Å, 1 Cr at 1.97 to 2.07 Å and 1 Fe at 2.08 to 2.21 Å", "O2": "1 P at 1.53 Å and 1 Te at 2.18 Å (P–O–Te 122°)", "O3": "1 P at 1.63 Å, 1 Cr at 2.09 Å and 1 Te at 2.12 Å", "O4, O5 and O6": "1 P at 1.49 to 1.51 Å and 1 Fe at 1.91 to 2.03 Å (P–O–Fe 137 to 159°)"}, "shortest_distances_of_other_pairs_Å": {"Fe–Cr": 2.81, "Fe–Fe": 3.94}, "lowest_mixture_of_other_formulas": [{"formula": "CrPO4", "space_group": "Imma", "share_of_atoms": 0.333, "formation_energy_eV_per_atom": -2.47, "structure_is_from": "the Materials Project"}, {"formula": "Fe7(PO4)6", "space_group": "P-1", "share_of_atoms": 0.257, "formation_energy_eV_per_atom": -2.199, "structure_is_from": "the Materials Project"}, {"formula": "P2Te2O9", "space_group": "Cc", "share_of_atoms": 0.181, "formation_energy_eV_per_atom": -1.856, "structure_is_from": "the Materials Project"}, {"formula": "Fe3(P2O7)2", "space_group": "Pnma", "share_of_atoms": 0.146, "formation_energy_eV_per_atom": -2.247, "structure_is_from": "the Materials Project"}, {"formula": "FePO4", "space_group": "P-1", "share_of_atoms": 0.083, "formation_energy_eV_per_atom": -2.197, "structure_is_from": "the Materials Project"}], "energy_above_that_mixture_meV_per_atom": 87}, "structure": {"cell": {"a": 8.697, "c": 19.489}, "sites": [["Fe", "3a", 0, 0, 0], ["Fe", "3a", 0, 0, 0.2022], ["Fe", "3a", 0, 0, 0.5069], ["Cr", "3a", 0, 0, 0.3544], ["Cr", "3a", 0, 0, 0.8559], ["P", "9b", 0.0059, 0.6976, 0.0991], ["P", "9b", 0.0223, 0.3494, 0.2744], ["Te", "3a", 0, 0, 0.6999], ["O", "9b", -0.0119, 0.1566, 0.2801], ["O", "9b", 0.0032, 0.2488, 0.6802], ["O", "9b", 0.0072, 0.8363, 0.7788], ["O", "9b", 0.0072, 0.8024, 0.161], ["O", "9b", 0.1086, 0.6619, 0.6989], ["O", "9b", 0.1646, 0.4604, 0.2225], ["O", "9b", 0.1601, 0.4853, 0.5858], ["O", "9b", 0.1623, 0.6589, 0.0963]], "relaxed_in": "r²SCAN+U (U = 2.5 eV on Fe and 1 eV on Cr)", "before_relaxation": {"source": "a calculated one from the Materials Project", "space_group": "R3", "cell": {"a": 8.75, "c": 20.818}, "sites": [["Fe", "3a", 0, 0, 0], ["Fe", "3a", 0, 0, 0.2045], ["Fe", "3a", 0, 0, 0.4979], ["Cr", "3a", 0, 0, 0.3506], ["Cr", "3a", 0, 0, 0.8551], ["P", "9b", 0.0073, 0.7081, 0.1024], ["P", "9b", 0.0276, 0.3597, 0.2663], ["Te", "3a", 0, 0, 0.7045], ["O", "9b", 0.0048, 0.1729, 0.2756], ["O", "9b", 0.0096, 0.2228, 0.6641], ["O", "9b", 0.0129, 0.8278, 0.7818], ["O", "9b", 0.0205, 0.813, 0.1624], ["O", "9b", 0.1392, 0.678, 0.708], ["O", "9b", 0.1405, 0.4663, 0.2096], ["O", "9b", 0.1653, 0.4921, 0.5913], ["O", "9b", 0.1684, 0.6802, 0.092]]}}, "notes_on_the_results": {"notes": ["The crystal's relaxation moved far from the starting structure.", "Through its 6 O, each Fe shares a face with 1 Cr, and corners with 6 P. Through its 6 O, Cr1 shares faces with 2 Fe, and corners with 6 P. Through its 6 O, Cr2 shares faces with 1 Fe and 1 Te, and corners with 6 P. Through its 4 O, each P shares corners with 3 Fe, 2 Cr and 1 Te. Through its 6 O, Te shares a face with 1 Cr, and corners with 6 P.", "Started from a learned potential's guess instead, DFT relaxes the crystal into another form, which isn't clearly lower.", "The formation energy is relative to Fe's fitted energy, Cr's fitted energy, black P (measured enthalpies usually start from red P or else from white P, which lies higher), trigonal Te and O₂'s fitted energy.", "The FePO₄ in the mixture lies 17 meV per atom below a measured form, which is in space group P3_121 (COD 1518115).", "No other structure of this formula was found to lie lower.", "The magnetic order is undecided, since the lowest states are too close to rank with confidence.", "Occupations of the d shells' natural orbitals, out of 1 for each spin, with U = 1 eV on Cr and 2.5 eV on Fe: Fe1, majority 1.00 × 2, 0.99 × 3 and minority 0.95, 0.09 × 2, 0.03 × 2; Fe2, majority 1.00, 0.99 × 4 and minority 0.21 × 2, 0.11 × 2, 0.08; Fe3, majority 1.00, 0.99 × 4 and minority 0.20 × 2, 0.11 × 2, 0.10; Cr1, majority 0.98 × 3, 0.28 × 2 and minority 0.21 × 2, 0.07 × 2, 0.06. Other sites are left out.", "The electrons with a U may settle in several states, and this is the lowest that a search found in this cell.", "The band gap runs from the top of the valence bands at the zone-boundary point k = (0.5, 0, 0.5) in the spin of the negative moments to the bottom of the conduction bands at the zone-boundary point k = (0, 0.5, 1) in the other. The least direct gap within one spin lies at the zone-boundary point k = (0.5, 0, 0.5). Here k is in the reciprocal axes of the conventional cell."]}, "run_times": {"relaxation_and_ground_state": ["The learned potential PET-OMat, first guess at the structure, which DFT may not use (36 atoms): 17 s on 4 vCPUs (AMD EPYC).", "r²SCAN+U single point, 74 runs (spin-polarised): from 27 s (36 atoms, 3×3×3 k-mesh) to 14 min (36 atoms, 144 k-points) on 16 vCPUs, summing to 3.3 h.", "r²SCAN+U single point, 3 runs (spin-polarised): from 7.2 min (36 atoms, 98 k-points) to 22 min (72 atoms, 49 k-points) on 32 vCPUs (Intel Xeon), summing to 39 min.", "r²SCAN+U search for the lowest filling of the orbitals, 4 runs (36 atoms, spin-polarised, light settings): from 14 min (8 k-points) to 56 min (9 k-points) on 4 vCPUs (Intel Xeon), summing to 2.1 h.", "r²SCAN+U search for the lowest filling of the orbitals, 2 runs (spin-polarised, light settings): 36 s (72 atoms, 4 k-points) and 2.7 min (36 atoms, 9 k-points) on 16 vCPUs.", "r²SCAN+U single point, 48 runs: from 19 s (72 atoms, 12 k-points, spin-polarised, light settings) to 36 min (72 atoms, 72 k-points, spin-polarised) on 16 vCPUs, summing to 2.7 h.", "r²SCAN+U relaxation, unconverged (36 atoms, 98 k-points, spin-polarised, 42 steps): 50 min on 16 vCPUs (Intel Xeon).", "r²SCAN+U relaxation, 11 runs (spin-polarised): from 2.1 min (36 atoms, 48 k-points, 11 steps) to 42 min (36 atoms, 144 k-points, 30 steps) on 16 vCPUs, summing to 2.3 h.", "r²SCAN+U relaxation (72 atoms, 32 k-points, spin-polarised, 15 steps): 51 min on 16 vCPUs (AMD EPYC).", "r²SCAN+U relaxation, 2 runs (spin-polarised): 26 min (36 atoms, 48 k-points, 11 steps) and 3.8 h (72 atoms, 32 k-points, 15 steps) on 32 vCPUs (Intel Xeon).", "r²SCAN+U single point with band energies, 3 runs (36 atoms, spin-polarised): from 35 s (3×3×3 k-mesh, bands at 15 k-points) to 1.9 min (98 k-points, bands at 73 k-points) on 16 vCPUs, summing to 3.2 min.", "r²SCAN+U+SOC single point with band energies (36 atoms, 3×3×3 k-mesh, bands at 15 k-points): 79 s on 16 vCPUs (Intel Xeon).", "Together these used 328 vCPU-hours."]}}